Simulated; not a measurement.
{"material": "amorphous Al₀.₉Ga₀.₁O₁.₅ on 4H-SiC", "family": "amorphous insulators on GaN and silicon carbide", "design": {"channel": "4H-SiC", "host": "Al", "guest": "Ga", "share": 0.1, "nitrogen": 0}, "what": "one periodic stack of amorphous Al₀.₉Ga₀.₁O₁.₅ and 4H-SiC(0001), with two interfaces", "formula": "Al41Ga5C120H24O81Si120", "method": "Quenched from the melt with the learned potential PET-MAD, and partly relaxed in r²SCAN with the channel's inner planes held. The barriers use this stack's line-up, HSE06 edges for the channel, and dielectric-dependent PBE0 edges for the vibrating glass. The channel is two mirrored halves, whose backs are capped with hydrogen and face each other across a gap.", "check_against_measurements": {"summary": "Barriers for holes were compared with 18 photoemission values from three groups, mostly of simple oxides on GaN. A change of insulator within one group's values was 0.63 eV off, against 1.03 eV for predicting no change, but among the metal oxides alone it was hardly better than predicting no change. Barriers for electrons failed the same check (1.6 eV off, no better than no change), and oxynitrides, the interface's own dipole and the other properties are unchecked.", "properties": {"barrier for holes": {"bar": "missed, with an error in a change of 0.63 eV, where 0.5 was allowed and predicting no change gives 1.03", "least_change_taken_as_resolved": "0.65 eV"}}, "failed": {"barrier for electrons": "an error in a change of 1.63 eV, against a bar of 0.50 and 1.60 for predicting no change"}}, "caveats": ["The hybrid's gaps of these glasses can miss those of real films by about 2 eV either way. Silica's is 9.9 eV against a measured 8.9 (Afanas'ev and Stesmans, 2000), and MgO's barriers on GaN are 2.3 eV for holes and 0.1 for electrons, against a measured 1.2 and 2.8 (Supardan and colleagues, 2019)."], "caution": "Some of these results are doubtful; see the notes after them.", "against_photoemission": "This very pair wasn't compared. In the check's Al₂O₃ on 4H-SiC, the insulator's conduction edge over the channel's valence edge is 0.82 eV below one group's measured value, and the barrier for holes is 0.71 eV above one group's measured value. This design may miss by another amount.", "quench_ps": 13.8, "barriers_ev": {"electrons": 0.627, "holes": 3.035}, "r2scan_gap_at_one_k_point_ev": 2.489, "largest_force_left_ev_angstrom": 0.117, "structure_from_learned_potential": {"lattice_angstrom": [[9.228, 5.328, 0.0], [-9.228, 5.328, 0.0], [0.0, 0.0, 44.616]], "sites_fractional": [["Si", 0.0046, 0.5085, 0.6143], ["Si", 0.1658, 0.836, 0.614], ["Si", 0.0041, 0.01, 0.6156], ["Si", 0.1709, 0.3357, 0.6139], ["Si", 0.3381, 0.6704, 0.615], ["Si", 0.3332, 0.1686, 0.6143], ["Si", 0.5093, 0.505, 0.6162], ["Si", 0.6738, 0.845, 0.616], ["Si", 0.4985, 0.001, 0.6139], ["Si", 0.6727, 0.3364, 0.6137], ["Si", 0.8369, 0.6727, 0.6128], ["Si", 0.8364, 0.1712, 0.6127], ["C", 0.1702, 0.6715, 0.6004], ["C", 0.3319, 0.0016, 0.5997], ["C", 0.1701, 0.1714, 0.5998], ["C", 0.3392, 0.503, 0.6013], ["C", 0.5029, 0.8363, 0.6008], ["C", 0.5037, 0.3352, 0.6012], ["C", 0.6701, 0.6738, 0.6009], ["C", 0.8385, 0.0066, 0.5997], ["C", 0.6676, 0.1685, 0.6], ["C", 0.8373, 0.5041, 0.5997], ["C", 0.0025, 0.8402, 0.6006], ["C", 0.0046, 0.3407, 0.6007], ["Si", 0.1672, 0.6675, 0.5578], ["Si", 0.3326, 0.9999, 0.5577], ["Si", 0.1671, 0.1673, 0.5577], ["Si", 0.3348, 0.5005, 0.5584], ["Si", 0.5005, 0.8335, 0.5583], ["Si", 0.5004, 0.3336, 0.5583], ["Si", 0.6667, 0.6681, 0.5583], ["Si", 0.8341, 0.0007, 0.5578], ["Si", 0.6664, 0.1667, 0.5576], ["Si", 0.8341, 0.5004, 0.5575], ["Si", 0.0004, 0.835, 0.5579], ["Si", 0.001, 0.3349, 0.5578], ["C", 0.1667, 0.5, 0.5438], ["C", 0.3333, 0.8333, 0.5438], ["C", 0.1667, 1.0, 0.5438], ["C", 0.3333, 0.3333, 0.5438], ["C", 0.5, 0.6667, 0.5438], ["C", 0.5, 0.1667, 0.5438], ["C", 0.6667, 0.5, 0.5438], ["C", 0.8333, 0.8333, 0.5438], ["C", 0.6667, 1.0, 0.5438], ["C", 0.8333, 0.3333, 0.5438], ["C", 0.0, 0.6667, 0.5438], ["C", 0.0, 0.1667, 0.5438], ["Si", 0.1667, 0.5, 0.5014], ["Si", 0.3333, 0.8333, 0.5014], ["Si", 0.1667, 1.0, 0.5014], ["Si", 0.3333, 0.3333, 0.5014], ["Si", 0.5, 0.6667, 0.5014], ["Si", 0.5, 0.1667, 0.5014], ["Si", 0.6667, 0.5, 0.5014], ["Si", 0.8333, 0.8333, 0.5014], ["Si", 0.6667, 1.0, 0.5014], ["Si", 0.8333, 0.3333, 0.5014], ["Si", 0.0, 0.6667, 0.5014], ["Si", 0.0, 0.1667, 0.5014], ["C", 0.1667, 0.6667, 0.4872], ["C", 0.3333, 0.0, 0.4872], ["C", 0.1667, 0.1667, 0.4872], ["C", 0.3333, 0.5, 0.4872], ["C", 0.5, 0.8333, 0.4872], ["C", 0.5, 0.3333, 0.4872], ["C", 0.6667, 0.6667, 0.4872], ["C", 0.8333, 0.0, 0.4872], ["C", 0.6667, 0.1667, 0.4872], ["C", 0.8333, 0.5, 0.4872], ["C", 0.0, 0.8333, 0.4872], ["C", 0.0, 0.3333, 0.4872], ["Si", 0.1667, 0.6667, 0.4449], ["Si", 0.3333, 0.0, 0.4449], ["Si", 0.1667, 0.1667, 0.4449], ["Si", 0.3333, 0.5, 0.4449], ["Si", 0.5, 0.8333, 0.4449], ["Si", 0.5, 0.3333, 0.4449], ["Si", 0.6667, 0.6667, 0.4449], ["Si", 0.8333, 0.0, 0.4449], ["Si", 0.6667, 0.1667, 0.4449], ["Si", 0.8333, 0.5, 0.4449], ["Si", 0.0, 0.8333, 0.4449], ["Si", 0.0, 0.3333, 0.4449], ["C", 1.0, 0.5, 0.4309], ["C", 0.1667, 0.8333, 0.4309], ["C", 0.0, 0.0, 0.4309], ["C", 0.1667, 0.3333, 0.4309], ["C", 0.3333, 0.6667, 0.4309], ["C", 0.3333, 0.1667, 0.4309], ["C", 0.5, 0.5, 0.4309], ["C", 0.6667, 0.8333, 0.4309], ["C", 0.5, 1.0, 0.4309], ["C", 0.6667, 0.3333, 0.4309], ["C", 0.8333, 0.6667, 0.4309], ["C", 0.8333, 0.1667, 0.4309], ["Si", 1.0, 0.5, 0.3885], ["Si", 0.1667, 0.8333, 0.3885], ["Si", 0.0, 0.0, 0.3885], ["Si", 0.1667, 0.3333, 0.3885], ["Si", 0.3333, 0.6667, 0.3885], ["Si", 0.3333, 0.1667, 0.3885], ["Si", 0.5, 0.5, 0.3885], ["Si", 0.6667, 0.8333, 0.3885], ["Si", 0.5, 1.0, 0.3885], ["Si", 0.6667, 0.3333, 0.3885], ["Si", 0.8333, 0.6667, 0.3885], ["Si", 0.8333, 0.1667, 0.3885], ["C", 0.1667, 0.6667, 0.3744], ["C", 0.3333, 0.0, 0.3744], ["C", 0.1667, 0.1667, 0.3744], ["C", 0.3333, 0.5, 0.3744], ["C", 0.5, 0.8333, 0.3744], ["C", 0.5, 0.3333, 0.3744], ["C", 0.6667, 0.6667, 0.3744], ["C", 0.8333, 0.0, 0.3744], ["C", 0.6667, 0.1667, 0.3744], ["C", 0.8333, 0.5, 0.3744], ["C", 0.0, 0.8333, 0.3744], ["C", 0.0, 0.3333, 0.3744], ["H", 0.1667, 0.6667, 0.3504], ["H", 0.3333, 0.0, 0.3504], ["H", 0.1667, 0.1667, 0.3504], ["H", 0.3333, 0.5, 0.3504], ["H", 0.5, 0.8333, 0.3504], ["H", 0.5, 0.3333, 0.3504], ["H", 0.6667, 0.6667, 0.3504], ["H", 0.8333, 0.0, 0.3504], ["H", 0.6667, 0.1667, 0.3504], ["H", 0.8333, 0.5, 0.3504], ["H", 0.0, 0.8333, 0.3504], ["H", 0.0, 0.3333, 0.3504], ["Si", 0.0018, 0.5037, 0.001], ["Si", 0.159, 0.8282, 0.9976], ["Si", 0.9975, 0.0046, 0.9996], ["Si", 0.1652, 0.3368, 0.0009], ["Si", 0.3328, 0.6685, 0.9998], ["Si", 0.3306, 0.1635, 0.9985], ["Si", 0.4963, 0.5005, 0.9989], ["Si", 0.6635, 0.8322, 0.0021], ["Si", 0.4967, 0.9988, 0.002], ["Si", 0.6689, 0.3323, 0.9994], ["Si", 0.8269, 0.671, 0.9985], ["Si", 0.83, 0.1676, 0.0008], ["C", 0.1673, 0.6685, 0.0142], ["C", 0.3274, 0.9966, 0.0133], ["C", 0.1664, 0.169, 0.0134], ["C", 0.332, 0.5015, 0.0138], ["C", 0.497, 0.8327, 0.015], ["C", 0.4994, 0.3331, 0.012], ["C", 0.6612, 0.6646, 0.0147], ["C", 0.8309, 0.0011, 0.0144], ["C", 0.6643, 0.1664, 0.0149], ["C", 0.8323, 0.5034, 0.0127], ["C", 0.9966, 0.8356, 0.0127], ["C", 0.9974, 0.3339, 0.0148], ["Si", 0.1671, 0.6674, 0.0563], ["Si", 0.3315, 0.9991, 0.056], ["Si", 0.1668, 0.1669, 0.0561], ["Si", 0.3333, 0.5005, 0.0564], ["Si", 0.4991, 0.8328, 0.0569], ["Si", 0.5, 0.3333, 0.0556], ["Si", 0.6657, 0.6658, 0.0566], ["Si", 0.8332, 0.0002, 0.0566], ["Si", 0.6664, 0.1669, 0.0568], ["Si", 0.833, 0.5009, 0.0559], ["Si", 0.9996, 0.8338, 0.0556], ["Si", 0.9996, 0.3334, 0.0568], ["C", 0.1667, 0.5, 0.0704], ["C", 0.3333, 0.8333, 0.0704], ["C", 0.1667, 1.0, 0.0704], ["C", 0.3333, 0.3333, 0.0704], ["C", 0.5, 0.6667, 0.0704], ["C", 0.5, 0.1667, 0.0704], ["C", 0.6667, 0.5, 0.0704], ["C", 0.8333, 0.8333, 0.0704], ["C", 0.6667, 1.0, 0.0704], ["C", 0.8333, 0.3333, 0.0704], ["C", 0.0, 0.6667, 0.0704], ["C", 0.0, 0.1667, 0.0704], ["Si", 0.1667, 0.5, 0.1129], ["Si", 0.3333, 0.8333, 0.1129], ["Si", 0.1667, 1.0, 0.1129], ["Si", 0.3333, 0.3333, 0.1129], ["Si", 0.5, 0.6667, 0.1129], ["Si", 0.5, 0.1667, 0.1129], ["Si", 0.6667, 0.5, 0.1129], ["Si", 0.8333, 0.8333, 0.1129], ["Si", 0.6667, 1.0, 0.1129], ["Si", 0.8333, 0.3333, 0.1129], ["Si", 0.0, 0.6667, 0.1129], ["Si", 0.0, 0.1667, 0.1129], ["C", 0.1667, 0.6667, 0.127], ["C", 0.3333, 0.0, 0.127], ["C", 0.1667, 0.1667, 0.127], ["C", 0.3333, 0.5, 0.127], ["C", 0.5, 0.8333, 0.127], ["C", 0.5, 0.3333, 0.127], ["C", 0.6667, 0.6667, 0.127], ["C", 0.8333, 0.0, 0.127], ["C", 0.6667, 0.1667, 0.127], ["C", 0.8333, 0.5, 0.127], ["C", 0.0, 0.8333, 0.127], ["C", 0.0, 0.3333, 0.127], ["Si", 0.1667, 0.6667, 0.1693], ["Si", 0.3333, 0.0, 0.1693], ["Si", 0.1667, 0.1667, 0.1693], ["Si", 0.3333, 0.5, 0.1693], ["Si", 0.5, 0.8333, 0.1693], ["Si", 0.5, 0.3333, 0.1693], ["Si", 0.6667, 0.6667, 0.1693], ["Si", 0.8333, 0.0, 0.1693], ["Si", 0.6667, 0.1667, 0.1693], ["Si", 0.8333, 0.5, 0.1693], ["Si", 0.0, 0.8333, 0.1693], ["Si", 0.0, 0.3333, 0.1693], ["C", 1.0, 0.5, 0.1833], ["C", 0.1667, 0.8333, 0.1833], ["C", 0.0, 0.0, 0.1833], ["C", 0.1667, 0.3333, 0.1833], ["C", 0.3333, 0.6667, 0.1833], ["C", 0.3333, 0.1667, 0.1833], ["C", 0.5, 0.5, 0.1833], ["C", 0.6667, 0.8333, 0.1833], ["C", 0.5, 1.0, 0.1833], ["C", 0.6667, 0.3333, 0.1833], ["C", 0.8333, 0.6667, 0.1833], ["C", 0.8333, 0.1667, 0.1833], ["Si", 1.0, 0.5, 0.2257], ["Si", 0.1667, 0.8333, 0.2257], ["Si", 0.0, 0.0, 0.2257], ["Si", 0.1667, 0.3333, 0.2257], ["Si", 0.3333, 0.6667, 0.2257], ["Si", 0.3333, 0.1667, 0.2257], ["Si", 0.5, 0.5, 0.2257], ["Si", 0.6667, 0.8333, 0.2257], ["Si", 0.5, 1.0, 0.2257], ["Si", 0.6667, 0.3333, 0.2257], ["Si", 0.8333, 0.6667, 0.2257], ["Si", 0.8333, 0.1667, 0.2257], ["C", 0.1667, 0.6667, 0.2399], ["C", 0.3333, 0.0, 0.2399], ["C", 0.1667, 0.1667, 0.2399], ["C", 0.3333, 0.5, 0.2399], ["C", 0.5, 0.8333, 0.2399], ["C", 0.5, 0.3333, 0.2399], ["C", 0.6667, 0.6667, 0.2399], ["C", 0.8333, 0.0, 0.2399], ["C", 0.6667, 0.1667, 0.2399], ["C", 0.8333, 0.5, 0.2399], ["C", 0.0, 0.8333, 0.2399], ["C", 0.0, 0.3333, 0.2399], ["H", 0.1667, 0.6667, 0.2639], ["H", 0.3333, 0.0, 0.2639], ["H", 0.1667, 0.1667, 0.2639], ["H", 0.3333, 0.5, 0.2639], ["H", 0.5, 0.8333, 0.2639], ["H", 0.5, 0.3333, 0.2639], ["H", 0.6667, 0.6667, 0.2639], ["H", 0.8333, 0.0, 0.2639], ["H", 0.6667, 0.1667, 0.2639], ["H", 0.8333, 0.5, 0.2639], ["H", 0.0, 0.8333, 0.2639], ["H", 0.0, 0.3333, 0.2639], ["O", 0.1605, 0.8358, 0.6525], ["O", 0.3942, 0.2381, 0.7526], ["O", 0.0025, 0.8943, 0.82], ["O", 0.8264, 0.2798, 0.8349], ["O", 0.1497, 0.8621, 0.7597], ["Ga", 0.669, 0.0967, 0.7347], ["Al", 0.7987, 0.5357, 0.7933], ["Al", 0.0486, 0.767, 0.8357], ["O", 0.8797, 0.3689, 0.7069], ["O", 0.1903, 0.4707, 0.7077], ["O", 0.5754, 0.9709, 0.8127], ["O", 0.723, 0.3091, 0.91], ["Al", 0.8762, 0.4148, 0.9359], ["Al", 0.6809, 0.8431, 0.8876], ["O", 0.6346, 0.797, 0.774], ["Ga", 0.0572, 0.0977, 0.8256], ["O", 0.0879, 0.5276, 0.7553], ["Al", 0.7627, 0.4279, 0.7248], ["O", 0.6939, 0.0011, 0.8687], ["O", 0.0933, 0.7428, 0.709], ["O", 0.4921, 0.5102, 0.9619], ["O", 0.1413, 0.4122, 0.8067], ["O", 0.8449, 0.6612, 0.6493], ["Ga", 0.0097, 0.4481, 0.8286], ["O", 0.5419, 0.7328, 0.9153], ["O", 0.7348, 0.6463, 0.8071], ["O", 0.0148, 0.5091, 0.9644], ["O", 0.3298, 0.1556, 0.9622], ["O", 0.6499, 0.8221, 0.9653], ["O", 0.0084, 0.3711, 0.9215], ["Al", 0.6758, 0.4989, 0.6721], ["Al", 0.2257, 0.7063, 0.8755], ["Al", 0.9409, 0.0434, 0.7318], ["Al", 0.6703, 0.3073, 0.84], ["O", 0.4336, 0.4868, 0.8377], ["Al", 0.3615, 0.4819, 0.7191], ["O", 0.3908, 0.8662, 0.8658], ["O", 0.8063, 0.6828, 0.9628], ["Al", 0.0505, 0.6651, 0.7466], ["O", 0.8683, 0.036, 0.8153], ["O", 0.4498, 0.0854, 0.9124], ["Al", 0.166, 0.9263, 0.7215], ["O", 0.8351, 0.1762, 0.9637], ["Al", 0.0791, 0.7447, 0.9239], ["Ga", 0.8121, 0.8468, 0.795], ["O", 0.5935, 0.3592, 0.7021], ["Al", 0.1272, 0.1691, 0.6796], ["O", 0.3274, 0.2574, 0.9081], ["Al", 0.2168, 0.9778, 0.7922], ["O", 0.6909, 0.4634, 0.8591], ["O", 0.857, 0.561, 0.7559], ["Al", 0.7405, 0.0723, 0.8327], ["Al", 0.3021, 0.0945, 0.9252], ["O", 0.1671, 0.3329, 0.6513], ["Al", 0.5391, 0.0208, 0.885], ["O", 0.6906, 0.7463, 0.858], ["Al", 0.9945, 0.2224, 0.9436], ["Ga", 0.1775, 0.5017, 0.6685], ["O", 0.149, 0.2546, 0.8543], ["Al", 0.2485, 0.2667, 0.765], ["O", 0.325, 0.4567, 0.7597], ["O", 0.8253, 0.5753, 0.6978], ["O", 0.5364, 0.5032, 0.652], ["O", 0.5061, 0.9937, 0.9653], ["Al", 0.185, 0.5245, 0.9367], ["O", 0.6498, 0.3587, 0.8027], ["O", 0.3267, 0.6597, 0.6514], ["Al", 0.3289, 0.9978, 0.6654], ["Al", 0.2577, 0.442, 0.8386], ["O", 0.0125, 0.0334, 0.6515], ["Al", 0.5076, 0.8522, 0.7804], ["O", 0.881, 0.8755, 0.7558], ["O", 0.8127, 0.8423, 0.9139], ["O", 0.6191, 0.0009, 0.9194], ["O", 0.6977, 0.3506, 0.6512], ["O", 0.8336, 0.179, 0.6494], ["Al", 0.9826, 0.9668, 0.9262], ["O", 0.8509, 0.1527, 0.7469], ["O", 0.9937, 0.0311, 0.9631], ["Al", 0.416, 0.2344, 0.7121], ["O", 0.507, 0.9543, 0.7506], ["Al", 0.7833, 0.0181, 0.6778], ["O", 0.9572, 0.5858, 0.8168], ["O", 0.158, 0.3474, 0.9638], ["O", 0.1737, 0.5387, 0.8557], ["O", 0.7712, 0.9166, 0.7106], ["O", 0.0837, 0.0216, 0.71], ["Al", 0.233, 0.541, 0.7761], ["Al", 0.6072, 0.1508, 0.9374], ["Al", 0.7711, 0.2641, 0.6752], ["O", 0.4107, 0.0805, 0.7974], ["O", 0.5433, 0.1347, 0.8529], ["O", 0.612, 0.5286, 0.9134], ["O", 0.0288, 0.1402, 0.9119], ["Al", 0.4281, 0.4389, 0.925], ["O", 0.3065, 0.3062, 0.7012], ["Al", 0.5171, 0.8422, 0.9434], ["O", 0.3414, 0.6742, 0.9621], ["Al", 0.6771, 0.6957, 0.9386], ["O", 0.9716, 0.1725, 0.6959], ["O", 0.3416, 0.7091, 0.7906], ["Al", 0.5283, 0.2252, 0.7752], ["Al", 0.9866, 0.6713, 0.6745], ["O", 0.6909, 0.8758, 0.6514], ["O", 0.6871, 0.3163, 0.9627], ["O", 0.092, 0.2197, 0.7465], ["Al", 0.4204, 0.9723, 0.8297], ["O", 0.1397, 0.8069, 0.9618], ["O", 0.478, 0.0013, 0.6498], ["Al", 0.7304, 0.4764, 0.8987], ["O", 0.3158, 0.1476, 0.6513], ["O", 0.6743, 0.0964, 0.6934], ["Al", 0.6208, 0.583, 0.8411], ["O", 0.3394, 0.042, 0.7042], ["Al", 0.1825, 0.2788, 0.8941], ["Al", 0.0017, 0.3104, 0.726], ["O", 0.1264, 0.9384, 0.9162], ["O", 0.2019, 0.6781, 0.9147], ["O", 0.6606, 0.2649, 0.7483], ["O", 0.9018, 0.5803, 0.9177], ["O", 0.1934, 0.1391, 0.7957], ["O", 0.2792, 0.458, 0.9111], ["O", 0.5432, 0.6171, 0.7202], ["Al", 0.6844, 0.7745, 0.7362], ["O", 0.2264, 0.8699, 0.8217], ["O", 0.0763, 0.7346, 0.8719], ["O", 0.0171, 0.5265, 0.6532]]}, "structure_after_r2scan": {"lattice_angstrom": [[9.228, 5.328, 0.0], [-9.228, 5.328, 0.0], [0.0, 0.0, 44.616]], "sites_fractional": [["Si", 0.0037, 0.5055, 0.6141], ["Si", 0.1647, 0.8329, 0.6138], ["Si", 0.0021, 0.0062, 0.6151], ["Si", 0.1699, 0.3331, 0.6138], ["Si", 0.337, 0.6675, 0.6152], ["Si", 0.3308, 0.1658, 0.6144], ["Si", 0.5091, 0.5021, 0.6163], ["Si", 0.6727, 0.8417, 0.6157], ["Si", 0.4982, 0.9995, 0.6138], ["Si", 0.672, 0.3335, 0.6136], ["Si", 0.836, 0.6698, 0.6131], ["Si", 0.8357, 0.1682, 0.6126], ["C", 0.1695, 0.6691, 0.6004], ["C", 0.3311, 0.9996, 0.5998], ["C", 0.1687, 0.1689, 0.5997], ["C", 0.3388, 0.5007, 0.6015], ["C", 0.5018, 0.8341, 0.601], ["C", 0.5023, 0.332, 0.6014], ["C", 0.6696, 0.6712, 0.601], ["C", 0.8372, 0.0039, 0.5994], ["C", 0.6673, 0.1664, 0.5999], ["C", 0.8363, 0.5018, 0.5998], ["C", 0.0014, 0.8372, 0.6006], ["C", 0.0037, 0.3382, 0.6007], ["Si", 0.1672, 0.6671, 0.5579], ["Si", 0.3323, 0.9995, 0.5577], ["Si", 0.1669, 0.167, 0.5577], ["Si", 0.335, 0.5001, 0.5585], ["Si", 0.5002, 0.833, 0.5584], ["Si", 0.5001, 0.3328, 0.5584], ["Si", 0.6668, 0.6677, 0.5584], ["Si", 0.8339, 0.0002, 0.5577], ["Si", 0.6662, 0.1662, 0.5576], ["Si", 0.834, 0.5, 0.5576], ["Si", 0.0002, 0.8345, 0.558], ["Si", 0.0008, 0.3345, 0.5579], ["C", 0.1667, 0.5, 0.5438], ["C", 0.3333, 0.8333, 0.5438], ["C", 0.1667, 1.0, 0.5438], ["C", 0.3333, 0.3333, 0.5438], ["C", 0.5, 0.6667, 0.5438], ["C", 0.5, 0.1667, 0.5438], ["C", 0.6667, 0.5, 0.5438], ["C", 0.8333, 0.8333, 0.5438], ["C", 0.6667, 1.0, 0.5438], ["C", 0.8333, 0.3333, 0.5438], ["C", 0.0, 0.6667, 0.5438], ["C", 0.0, 0.1667, 0.5438], ["Si", 0.1667, 0.5, 0.5014], ["Si", 0.3333, 0.8333, 0.5014], ["Si", 0.1667, 1.0, 0.5014], ["Si", 0.3333, 0.3333, 0.5014], ["Si", 0.5, 0.6667, 0.5014], ["Si", 0.5, 0.1667, 0.5014], ["Si", 0.6667, 0.5, 0.5014], ["Si", 0.8333, 0.8333, 0.5014], ["Si", 0.6667, 1.0, 0.5014], ["Si", 0.8333, 0.3333, 0.5014], ["Si", 0.0, 0.6667, 0.5014], ["Si", 0.0, 0.1667, 0.5014], ["C", 0.1667, 0.6667, 0.4872], ["C", 0.3333, 0.0, 0.4872], ["C", 0.1667, 0.1667, 0.4872], ["C", 0.3333, 0.5, 0.4872], ["C", 0.5, 0.8333, 0.4872], ["C", 0.5, 0.3333, 0.4872], ["C", 0.6667, 0.6667, 0.4872], ["C", 0.8333, 0.0, 0.4872], ["C", 0.6667, 0.1667, 0.4872], ["C", 0.8333, 0.5, 0.4872], ["C", 0.0, 0.8333, 0.4872], ["C", 0.0, 0.3333, 0.4872], ["Si", 0.1667, 0.6667, 0.4449], ["Si", 0.3333, 0.0, 0.4449], ["Si", 0.1667, 0.1667, 0.4449], ["Si", 0.3333, 0.5, 0.4449], ["Si", 0.5, 0.8333, 0.4449], ["Si", 0.5, 0.3333, 0.4449], ["Si", 0.6667, 0.6667, 0.4449], ["Si", 0.8333, 0.0, 0.4449], ["Si", 0.6667, 0.1667, 0.4449], ["Si", 0.8333, 0.5, 0.4449], ["Si", 0.0, 0.8333, 0.4449], ["Si", 0.0, 0.3333, 0.4449], ["C", 1.0, 0.5, 0.4309], ["C", 0.1667, 0.8333, 0.4309], ["C", 0.0, 0.0, 0.4309], ["C", 0.1667, 0.3333, 0.4309], ["C", 0.3333, 0.6667, 0.4309], ["C", 0.3333, 0.1667, 0.4309], ["C", 0.5, 0.5, 0.4309], ["C", 0.6667, 0.8333, 0.4309], ["C", 0.5, 1.0, 0.4309], ["C", 0.6667, 0.3333, 0.4309], ["C", 0.8333, 0.6667, 0.4309], ["C", 0.8333, 0.1667, 0.4309], ["Si", 1.0, 0.5, 0.3885], ["Si", 0.1667, 0.8333, 0.3885], ["Si", 0.0, 0.0, 0.3885], ["Si", 0.1667, 0.3333, 0.3885], ["Si", 0.3333, 0.6667, 0.3885], ["Si", 0.3333, 0.1667, 0.3885], ["Si", 0.5, 0.5, 0.3885], ["Si", 0.6667, 0.8333, 0.3885], ["Si", 0.5, 1.0, 0.3885], ["Si", 0.6667, 0.3333, 0.3885], ["Si", 0.8333, 0.6667, 0.3885], ["Si", 0.8333, 0.1667, 0.3885], ["C", 0.1667, 0.6667, 0.3744], ["C", 0.3333, 0.0, 0.3744], ["C", 0.1667, 0.1667, 0.3744], ["C", 0.3333, 0.5, 0.3744], ["C", 0.5, 0.8333, 0.3744], ["C", 0.5, 0.3333, 0.3744], ["C", 0.6667, 0.6667, 0.3744], ["C", 0.8333, 0.0, 0.3744], ["C", 0.6667, 0.1667, 0.3744], ["C", 0.8333, 0.5, 0.3744], ["C", 0.0, 0.8333, 0.3744], ["C", 0.0, 0.3333, 0.3744], ["H", 0.1667, 0.6667, 0.3504], ["H", 0.3333, 0.0, 0.3504], ["H", 0.1667, 0.1667, 0.3504], ["H", 0.3333, 0.5, 0.3504], ["H", 0.5, 0.8333, 0.3504], ["H", 0.5, 0.3333, 0.3504], ["H", 0.6667, 0.6667, 0.3504], ["H", 0.8333, 0.0, 0.3504], ["H", 0.6667, 0.1667, 0.3504], ["H", 0.8333, 0.5, 0.3504], ["H", 0.0, 0.8333, 0.3504], ["H", 0.0, 0.3333, 0.3504], ["Si", 0.0015, 0.5011, 0.0009], ["Si", 0.159, 0.8257, 0.9979], ["Si", 0.9972, 0.002, 0.9997], ["Si", 0.1649, 0.3343, 0.001], ["Si", 0.3325, 0.666, 1.0], ["Si", 0.3305, 0.1611, 0.9985], ["Si", 0.4965, 0.4982, 0.9989], ["Si", 0.6634, 0.8298, 0.002], ["Si", 0.4966, 0.9962, 0.0019], ["Si", 0.6683, 0.3296, 0.9993], ["Si", 0.8271, 0.6684, 0.9986], ["Si", 0.8296, 0.1653, 0.0008], ["C", 0.1669, 0.666, 0.0142], ["C", 0.3276, 0.9945, 0.0133], ["C", 0.1663, 0.1668, 0.0133], ["C", 0.332, 0.4992, 0.0138], ["C", 0.4972, 0.8306, 0.015], ["C", 0.4992, 0.331, 0.0119], ["C", 0.6614, 0.6626, 0.0147], ["C", 0.8306, 0.9989, 0.0142], ["C", 0.6639, 0.1642, 0.0148], ["C", 0.8322, 0.5011, 0.0126], ["C", 0.9967, 0.8337, 0.0127], ["C", 0.9972, 0.3318, 0.0148], ["Si", 0.1671, 0.6669, 0.0563], ["Si", 0.3315, 0.9985, 0.0559], ["Si", 0.1668, 0.1665, 0.056], ["Si", 0.3332, 0.5, 0.0563], ["Si", 0.4989, 0.8323, 0.0569], ["Si", 0.5, 0.333, 0.0555], ["Si", 0.6656, 0.6654, 0.0565], ["Si", 0.833, 0.9998, 0.0566], ["Si", 0.6664, 0.1664, 0.0568], ["Si", 0.8329, 0.5004, 0.0558], ["Si", 0.9995, 0.8335, 0.0556], ["Si", 0.9994, 0.3329, 0.0567], ["C", 0.1667, 0.5, 0.0704], ["C", 0.3333, 0.8333, 0.0704], ["C", 0.1667, 1.0, 0.0704], ["C", 0.3333, 0.3333, 0.0704], ["C", 0.5, 0.6667, 0.0704], ["C", 0.5, 0.1667, 0.0704], ["C", 0.6667, 0.5, 0.0704], ["C", 0.8333, 0.8333, 0.0704], ["C", 0.6667, 1.0, 0.0704], ["C", 0.8333, 0.3333, 0.0704], ["C", 0.0, 0.6667, 0.0704], ["C", 0.0, 0.1667, 0.0704], ["Si", 0.1667, 0.5, 0.1129], ["Si", 0.3333, 0.8333, 0.1129], ["Si", 0.1667, 1.0, 0.1129], ["Si", 0.3333, 0.3333, 0.1129], ["Si", 0.5, 0.6667, 0.1129], ["Si", 0.5, 0.1667, 0.1129], ["Si", 0.6667, 0.5, 0.1129], ["Si", 0.8333, 0.8333, 0.1129], ["Si", 0.6667, 1.0, 0.1129], ["Si", 0.8333, 0.3333, 0.1129], ["Si", 0.0, 0.6667, 0.1129], ["Si", 0.0, 0.1667, 0.1129], ["C", 0.1667, 0.6667, 0.127], ["C", 0.3333, 0.0, 0.127], ["C", 0.1667, 0.1667, 0.127], ["C", 0.3333, 0.5, 0.127], ["C", 0.5, 0.8333, 0.127], ["C", 0.5, 0.3333, 0.127], ["C", 0.6667, 0.6667, 0.127], ["C", 0.8333, 0.0, 0.127], ["C", 0.6667, 0.1667, 0.127], ["C", 0.8333, 0.5, 0.127], ["C", 0.0, 0.8333, 0.127], ["C", 0.0, 0.3333, 0.127], ["Si", 0.1667, 0.6667, 0.1693], ["Si", 0.3333, 0.0, 0.1693], ["Si", 0.1667, 0.1667, 0.1693], ["Si", 0.3333, 0.5, 0.1693], ["Si", 0.5, 0.8333, 0.1693], ["Si", 0.5, 0.3333, 0.1693], ["Si", 0.6667, 0.6667, 0.1693], ["Si", 0.8333, 0.0, 0.1693], ["Si", 0.6667, 0.1667, 0.1693], ["Si", 0.8333, 0.5, 0.1693], ["Si", 0.0, 0.8333, 0.1693], ["Si", 0.0, 0.3333, 0.1693], ["C", 1.0, 0.5, 0.1833], ["C", 0.1667, 0.8333, 0.1833], ["C", 0.0, 0.0, 0.1833], ["C", 0.1667, 0.3333, 0.1833], ["C", 0.3333, 0.6667, 0.1833], ["C", 0.3333, 0.1667, 0.1833], ["C", 0.5, 0.5, 0.1833], ["C", 0.6667, 0.8333, 0.1833], ["C", 0.5, 1.0, 0.1833], ["C", 0.6667, 0.3333, 0.1833], ["C", 0.8333, 0.6667, 0.1833], ["C", 0.8333, 0.1667, 0.1833], ["Si", 1.0, 0.5, 0.2257], ["Si", 0.1667, 0.8333, 0.2257], ["Si", 0.0, 0.0, 0.2257], ["Si", 0.1667, 0.3333, 0.2257], ["Si", 0.3333, 0.6667, 0.2257], ["Si", 0.3333, 0.1667, 0.2257], ["Si", 0.5, 0.5, 0.2257], ["Si", 0.6667, 0.8333, 0.2257], ["Si", 0.5, 1.0, 0.2257], ["Si", 0.6667, 0.3333, 0.2257], ["Si", 0.8333, 0.6667, 0.2257], ["Si", 0.8333, 0.1667, 0.2257], ["C", 0.1667, 0.6667, 0.2399], ["C", 0.3333, 0.0, 0.2399], ["C", 0.1667, 0.1667, 0.2399], ["C", 0.3333, 0.5, 0.2399], ["C", 0.5, 0.8333, 0.2399], ["C", 0.5, 0.3333, 0.2399], ["C", 0.6667, 0.6667, 0.2399], ["C", 0.8333, 0.0, 0.2399], ["C", 0.6667, 0.1667, 0.2399], ["C", 0.8333, 0.5, 0.2399], ["C", 0.0, 0.8333, 0.2399], ["C", 0.0, 0.3333, 0.2399], ["H", 0.1667, 0.6667, 0.2639], ["H", 0.3333, 0.0, 0.2639], ["H", 0.1667, 0.1667, 0.2639], ["H", 0.3333, 0.5, 0.2639], ["H", 0.5, 0.8333, 0.2639], ["H", 0.5, 0.3333, 0.2639], ["H", 0.6667, 0.6667, 0.2639], ["H", 0.8333, 0.0, 0.2639], ["H", 0.6667, 0.1667, 0.2639], ["H", 0.8333, 0.5, 0.2639], ["H", 0.0, 0.8333, 0.2639], ["H", 0.0, 0.3333, 0.2639], ["O", 0.1604, 0.8321, 0.6524], ["O", 0.3954, 0.2309, 0.7528], ["O", 0.0063, 0.8857, 0.8199], ["O", 0.8273, 0.2698, 0.8354], ["O", 0.1513, 0.8568, 0.7595], ["Ga", 0.6679, 0.0831, 0.7345], ["Al", 0.8009, 0.5247, 0.7936], ["Al", 0.0512, 0.7575, 0.8357], ["O", 0.8784, 0.3566, 0.7067], ["O", 0.1866, 0.4601, 0.7078], ["O", 0.5785, 0.9613, 0.8127], ["O", 0.7239, 0.3009, 0.9099], ["Al", 0.8762, 0.4059, 0.9361], ["Al", 0.6794, 0.833, 0.8878], ["O", 0.6383, 0.7826, 0.7747], ["Ga", 0.0592, 0.0888, 0.8257], ["O", 0.0959, 0.5311, 0.7566], ["Al", 0.7635, 0.4174, 0.7248], ["O", 0.6928, 0.9904, 0.8688], ["O", 0.094, 0.7357, 0.709], ["O", 0.4943, 0.5077, 0.9617], ["O", 0.1415, 0.4017, 0.8067], ["O", 0.8449, 0.657, 0.6497], ["Ga", 0.011, 0.4373, 0.8288], ["O", 0.5407, 0.7243, 0.9155], ["O", 0.7396, 0.6365, 0.8077], ["O", 0.0158, 0.5043, 0.9642], ["O", 0.3305, 0.152, 0.9622], ["O", 0.6494, 0.8172, 0.9653], ["O", 0.0083, 0.3632, 0.9214], ["Al", 0.6766, 0.4932, 0.6722], ["Al", 0.226, 0.6962, 0.876], ["Al", 0.9425, 0.0321, 0.7312], ["Al", 0.6707, 0.297, 0.8405], ["O", 0.4356, 0.4762, 0.8366], ["Al", 0.3594, 0.4738, 0.7191], ["O", 0.3914, 0.8555, 0.866], ["O", 0.808, 0.6799, 0.9628], ["Al", 0.0509, 0.6599, 0.7467], ["O", 0.8704, 0.0263, 0.8157], ["O", 0.4498, 0.078, 0.9124], ["Al", 0.1682, 0.9194, 0.7212], ["O", 0.8349, 0.1736, 0.9635], ["Al", 0.0791, 0.737, 0.9245], ["Ga", 0.8162, 0.8363, 0.7951], ["O", 0.5941, 0.3518, 0.7022], ["Al", 0.1297, 0.1608, 0.6785], ["O", 0.3288, 0.2506, 0.908], ["Al", 0.2196, 0.97, 0.7924], ["O", 0.6909, 0.4535, 0.8593], ["O", 0.8571, 0.5497, 0.756], ["Al", 0.7423, 0.0623, 0.833], ["Al", 0.3028, 0.0879, 0.9255], ["O", 0.1656, 0.328, 0.6513], ["Al", 0.5382, 0.0116, 0.8852], ["O", 0.689, 0.7362, 0.8581], ["Al", 0.994, 0.2142, 0.9437], ["Ga", 0.176, 0.4957, 0.6685], ["O", 0.153, 0.2463, 0.8543], ["Al", 0.2482, 0.2573, 0.7652], ["O", 0.3226, 0.4463, 0.7596], ["O", 0.8266, 0.5663, 0.6979], ["O", 0.5378, 0.4986, 0.6521], ["O", 0.5071, 0.9888, 0.9653], ["Al", 0.184, 0.5159, 0.9373], ["O", 0.6525, 0.348, 0.8029], ["O", 0.3245, 0.6544, 0.6517], ["Al", 0.3274, 0.9944, 0.6651], ["Al", 0.2603, 0.4338, 0.8384], ["O", 0.0081, 0.0269, 0.6511], ["Al", 0.5129, 0.8392, 0.7812], ["O", 0.8832, 0.8667, 0.7556], ["O", 0.8117, 0.835, 0.914], ["O", 0.6178, 0.9922, 0.9194], ["O", 0.6977, 0.3447, 0.6512], ["O", 0.8331, 0.1728, 0.6493], ["Al", 0.9818, 0.9592, 0.9264], ["O", 0.8511, 0.1411, 0.7463], ["O", 0.9931, 0.0281, 0.9629], ["Al", 0.417, 0.2284, 0.7124], ["O", 0.511, 0.9323, 0.7498], ["Al", 0.787, 0.0099, 0.6773], ["O", 0.9595, 0.5756, 0.8169], ["O", 0.1572, 0.3432, 0.9638], ["O", 0.1749, 0.5289, 0.8558], ["O", 0.7741, 0.9059, 0.7101], ["O", 0.0848, 0.0119, 0.709], ["Al", 0.2358, 0.5341, 0.7768], ["Al", 0.6082, 0.1434, 0.9376], ["Al", 0.7671, 0.2532, 0.675], ["O", 0.4133, 0.0703, 0.797], ["O", 0.5426, 0.1236, 0.8527], ["O", 0.6129, 0.521, 0.9135], ["O", 0.0291, 0.1329, 0.9118], ["Al", 0.4291, 0.4324, 0.9251], ["O", 0.3065, 0.2988, 0.7013], ["Al", 0.5151, 0.8341, 0.9436], ["O", 0.3413, 0.6699, 0.9623], ["Al", 0.6753, 0.6881, 0.9392], ["O", 0.9733, 0.1622, 0.6955], ["O", 0.3489, 0.6976, 0.7925], ["Al", 0.53, 0.2176, 0.7754], ["Al", 0.9869, 0.6652, 0.6744], ["O", 0.6904, 0.8693, 0.6511], ["O", 0.6864, 0.3113, 0.9625], ["O", 0.0923, 0.2074, 0.7462], ["Al", 0.4223, 0.9606, 0.8295], ["O", 0.1402, 0.8033, 0.962], ["O", 0.4788, 0.0036, 0.6497], ["Al", 0.7311, 0.4685, 0.8989], ["O", 0.3076, 0.1416, 0.6514], ["O", 0.676, 0.0858, 0.6933], ["Al", 0.6227, 0.5738, 0.8411], ["O", 0.3413, 0.0367, 0.704], ["Al", 0.1833, 0.2715, 0.8943], ["Al", 0.0004, 0.296, 0.7249], ["O", 0.1263, 0.9315, 0.9162], ["O", 0.2011, 0.6696, 0.9151], ["O", 0.6587, 0.2519, 0.7479], ["O", 0.902, 0.5721, 0.9178], ["O", 0.1963, 0.1314, 0.796], ["O", 0.2797, 0.4506, 0.9112], ["O", 0.5413, 0.6097, 0.7203], ["Al", 0.6851, 0.7666, 0.7362], ["O", 0.2288, 0.8603, 0.8215], ["O", 0.0784, 0.726, 0.8719], ["O", 0.017, 0.5223, 0.6532]]}, "definitions": "The barrier for holes is the channel's valence edge less the insulator's, and that for electrons is the insulator's conduction edge less the channel's. By our own rule, the glass's valence edge passes over one filled level for every 20 anions, which in oxides usually puts it 0.2 to 0.7 eV under the highest, and with nitrogen can put it further. Its conduction edge passes over up to as many empty levels that are spread over fewer than ten atoms.", "notes_on_the_results": {"known_limit": "Against 12 measured cases on GaN and SiC, ten of this method's conduction edges were within about 0.8 eV, as often high as low. MgO's was about 3 eV too low, and that of an oxide of Al and Ti 1.5 eV too high. So a change in the barrier for electrons between insulators was no better than predicting none. "}, "run_times": ["r²SCAN and HSE06 on the channel's crystal (8 atoms): 8 s on 16 vCPUs (Intel Xeon).", "melt, quench and vibrations of the glass with PET-MAD, 6 runs (125 atoms): 2,882 to 3,469 s each on 4 vCPUs (AMD EPYC).", "r²SCAN relaxation of the glass in the DFT code, 6 runs (125 atoms): 82 to 259 s each on 16 vCPUs (AMD EPYC).", "levels of the glass in the DFT code, once with HSE06 and twice with dielectric-dependent PBE0, 6 runs (125 atoms): 186 to 327 s each on 16 vCPUs (AMD EPYC).", "melt and quench of the insulator on the channel with PET-MAD, 10 runs (295 atoms): 742 to 1,776 s each on 16 vCPUs (AMD EPYC, Intel Xeon).", "r²SCAN relaxation of the stack in the DFT code, 10 runs (391 atoms): 136 to 363 s each on 16 vCPUs (AMD EPYC, Intel Xeon)."]}